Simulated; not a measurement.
{"property": "capture of carriers at a defect's level", "host": "α-quartz SiO₂", "formula": "SiO2", "space_group": "P3_221", "defect": "C on a site of O next to C on a site of O", "symbol": "C_O–C_O", "level": "(+1/0)", "method": "Every value is calculated by DFT, and not measured, in our plane-wave PAW DFT code. Each is under its method's name: the screened hybrid HSE06; DD-r²SCAN, which is r²SCAN with a share of 1/ε∞ = 0.417 of unscreened exact exchange; the middle-range hybrid HISS; or plain r²SCAN, whose gap is too narrow. The cell has 144 sites, on r²SCAN's lattice, with one mean-value k-point and smooth cutoffs centred on 510 eV (HSE06 and HISS) and 540 eV (DD-r²SCAN and r²SCAN). Each charge's start came from a search of many sites, shapes and spins in r²SCAN and HSE06, on an earlier build. HSE06 relaxed those starts. To find two states that a downhill path joins, one charge's structure is then given the other charge and relaxed. Each method relaxed both states at those spins, and followed each along the line through the minima, with closed shells kept unpolarised. Lower electronic states were searched for at both minima's structures, and not at the other points. The points take a looser SCF tolerance than the default, which moved a test's energy by under 0.2 meV. Where the carrier leaves its orbital on the defect, the difference of the two curves is extended as a straight line. Levels have Kumagai and Oba's correction (Phys. Rev. B 89, 195205), and count from that method's own band edges. The ions beyond the cell are added, as a second vibration that a point charge displaces, to the relaxation energies, Huang–Rhys factors, light, barriers and cross-sections. Cross-sections follow Alkauskas, Yan and Van de Walle (Phys. Rev. B 90, 075202), on each method's anharmonic curves. All take HSE06's electron–phonon coupling with the bands within 26 meV of the edge, uncorrected for the cell's charge, and a point charge's Sommerfeld factor at HSE06's harmonic mean mass. That analysis is by our own code. There is no spin–orbit coupling, dispersion term, vibrational entropy or narrowing of the gap by vibrations.", "lab_check": {"result": "This kind missed most of the marks that were set before it was compared with measurements. Only its levels passed. The figures are HSE06's, mostly for Si, Ge and GaN, and no gate oxide or silicon nitride was checked.", "levels": "Passed in HSE06 and DD-r²SCAN, and missed in the other two. 55 of 57 were found, and missed by 0.13 eV on average (10% of the gap), and by up to 0.67. DD-r²SCAN's missed by 0.13, HISS's by 0.18 and r²SCAN's by 0.28. Differences within a host missed by 0.14 eV, which is 90% of their mean size, though those over 0.2 eV had the right sign in 93% of pairs. The only three in oxides (Ga₂O₃ and ZnO) were all about 0.4 eV too shallow (34 to 71% of their depth). HSE06's gaps of GaN and AlN are 8% too narrow, and the other hybrids' 5 to 16% too wide. Oxides' gaps may be further off.", "relaxation_energies": "Missed. 20 were too large by 0.17 eV on average (53% of the measured mean), as an offset and not a factor, and the other hybrids' were larger still. In GaN about 0.07 eV of that comes from how the measured ones are defined. Changes within a host were good to 28%, and those over 0.1 eV had the right sign in 96% of pairs. Ten phonon energies were 37% too low, largely as they leave out the ions beyond the cell.", "light": "Missed. All 16 energies were too low, by 0.45 eV on average (17%; DD-r²SCAN's missed by 12% and HISS's by 11%) and by up to 1.3 in ZnO, though changes over 0.2 eV within a host all had the right sign. Ten widths in GaN were within 11% on average, but their order was unreliable.", "cross_sections": "Missed badly. 30 of 44 got a value. The 16 that release under three times their relaxation energy were off by a median factor of 10, and by up to 10⁵. The other 14 were off by a median factor of about 6,000, and by up to 10¹⁰ or more, nearly all too low, as were all 7 at attractive centres.", "barriers": "Missed. The cross-sections' own had a value for only 11, which missed by 0.02 eV on average, or as much as their size. Of the 16 classical barriers on the curves, 8 were under 0.1 eV, and the rest were 0.12 to 2.3 eV. So a high barrier or a small cross-section here doesn't show that the real capture is slow."}, "known_error": "A random sample, of 69 levels of 25 defects, was repeated in HSE06 in a cell about twice as large, at one k-point. In gaps over 2 eV the levels moved by 0.3% of the gap on average, the relaxation energies by 1.5% of their mean and the barriers by 5% of theirs. In narrower gaps those were 1.3%, 7% and 27%, the last mostly in a few cases. Cross-sections typically moved under twofold, but at worst by over 10⁵ (in Ge). By the later, fuller set of those repeats, about one in nine distances between the minima, and one in seven Huang–Rhys factors, moved by 10% or more. Searching 26 crossings in all coordinates changed their barriers by about 20% of their mean, and lowered 5 by over 0.1 eV. In a small cell, VASP's HSE06 repeated 172 sums of the two relaxation energies to 0.3% of their mean in the wider gaps, and to 0.5% in the narrower. In one more it ended in another electronic state, and was 55% higher. A barrier that rests on an extended curve is rough. Searching 61 defects again, with three times the random moves, found a lower state at 7 of their 183 stable charges (4%).", "definitions": "Q is the mass-weighted distance along the straight line from the higher charge's minimum (x = 0) to the lower's (x = 1). A charge's relaxation energy is its energy at the other's structure above its own minimum. Its phonon energy is from the cell's curvature along Q about that minimum, and its Huang–Rhys factor counts the phonons in its relaxation. A barrier on the curves is the least classical energy at which the two states meet, with the carrier at its band's edge. Tunnelling or a crossing off the line can make a real activation energy far lower, and a repulsive centre's field adds to it. Marcus's is (released − λ)²/4λ, for the mean relaxation energy λ, where the two are within twofold. A capture is inverted if it releases more than the final charge's relaxation energy. Light's energies are vertical ones, between the level and that band's edge. They're given where they lie in the gap and both charges keep the carrier on the defect, and don't show that it glows. A width is at half height, for a Gaussian. It takes one vibration along the line for all those in the cell, and so is narrower than they would give wherever soft and stiff ones both take part. A cross-section is for direct capture by many phonons alone, into one final structure, and is the coefficient over √(3kT/m), with the density-of-states mass. It leaves out capture through excited or hydrogen-like states, other vibrations, Auger capture and light, so a real one can be far larger. The carrier is taken to be in its band, though many oxides trap holes by themselves. A host's atom between the sites, with an empty site beside it, has sometimes just swung aside by about 1 Å, with its bonds whole. A small v is a vacancy.", "notes_with_values_in_HSE06_unless_they_name_another_method": ["Some of these results are doubtful; see the notes after them."], "band_gap_eV": {"HSE06": 7.82, "DD-r²SCAN": 10.58, "HISS": 8.97, "r²SCAN": 6.61}, "level_above_valence_band_eV": {"HSE06": 3.01, "DD-r²SCAN": 4.72, "HISS": 3.68, "r²SCAN": 2.25}, "distance_between_the_minima_u½Å": {"HSE06": 2.4, "DD-r²SCAN": 2.54, "HISS": 2.49, "r²SCAN": 2.29}, "longest_move_of_an_atom_Å": {"HSE06": 0.24, "DD-r²SCAN": 0.25, "HISS": 0.24, "r²SCAN": 0.23}, "part_of_each_relaxation_energy_from_ions_beyond_the_cell_eV": 0.33, "states": [{"charge": 1, "net_spin_μB": 1, "structure_in_HSE06": "One C lies 0.40 Å from a 2-fold site of O, with 1 C at 1.30 Å and 2 Si at 1.87 to 1.88 Å. One C lies between the sites, with 1 C at 1.30 Å and 2 Si at 1.83 to 1.88 Å. A 2-fold site of O is empty, 2.30 Å from the C and 1.12 Å from the C. Those two atoms are 1.30 Å apart.", "relaxation_energy_eV": {"HSE06": 1.26, "DD-r²SCAN": 1.37, "HISS": 1.34, "r²SCAN": 1.21}, "phonon_energy_meV": {"HSE06": 37, "DD-r²SCAN": 37, "HISS": 37, "r²SCAN": 37}, "Huang_Rhys_factor": {"HSE06": 28.0, "DD-r²SCAN": 31.0, "HISS": 30.0, "r²SCAN": 26.0}}, {"charge": 0, "net_spin_μB": 0, "structure_in_HSE06": "One C lies 0.38 Å from a 2-fold site of O, with 1 C at 1.37 Å and 2 Si at 1.76 to 1.82 Å. One C lies between the sites, with 1 C at 1.37 Å and 2 Si at 1.76 to 1.82 Å. Those two atoms are 1.37 Å apart.", "relaxation_energy_eV": {"HSE06": 1.25, "DD-r²SCAN": 1.34, "HISS": 1.32, "r²SCAN": 1.22}, "phonon_energy_meV": {"HSE06": 37, "DD-r²SCAN": 37, "HISS": 37, "r²SCAN": 38}, "Huang_Rhys_factor": {"HSE06": 27.0, "DD-r²SCAN": 30.0, "HISS": 29.0, "r²SCAN": 26.0}}], "electron_capture": {"reaction": "C_O–C_O(+1) + e⁻ → C_O–C_O(0)", "centre": "attractive", "energy_released_eV": {"HSE06": 4.81, "DD-r²SCAN": 5.86, "HISS": 5.3, "r²SCAN": 4.36}, "barrier_on_the_curves_eV": {"HSE06": "over 2.5", "DD-r²SCAN": "over 2.5", "HISS": "over 2.5"}, "Marcus's_barrier_eV": {"HSE06": "over 2.5", "DD-r²SCAN": "over 2.5", "HISS": "over 2.5", "r²SCAN": 2.04}, "emitted_light_eV": {"HSE06": 3.56, "DD-r²SCAN": 4.52, "HISS": 3.98, "r²SCAN": 3.14}, "its_width_at_0_K_eV": {"HSE06": 0.64, "DD-r²SCAN": 0.65, "HISS": 0.65, "r²SCAN": 0.64}, "absorbed_light_that_frees_the_carrier_eV": {"HSE06": 6.07, "DD-r²SCAN": 7.22, "HISS": 6.64, "r²SCAN": 5.56}, "doubts_on_the_cross_section": "In HSE06 the capture releases over three times its relaxation energy, where one vibration gives far too little, and other routes usually take over. An attractive centre often captures much faster through its hydrogen-like states.", "direct_multiphonon_cross_section_at_300_K_cm²": {"HSE06": "under 1e-24", "DD-r²SCAN": "under 1e-24", "HISS": "under 1e-24", "r²SCAN": "under 1e-24"}, "in_HSE06": {"coupling_eV_per_u½Å": 0.026, "coupling_taken_at": "C_O–C_O(0)", "Sommerfeld_factor_at_300_K": 25.0}}, "hole_capture": {"reaction": "C_O–C_O(0) + h⁺ → C_O–C_O(+1)", "centre": "neutral", "energy_released_eV": {"HSE06": 3.01, "DD-r²SCAN": 4.72, "HISS": 3.68, "r²SCAN": 2.25}, "barrier_rests_on_an_extended_curve_in": "r²SCAN", "Marcus's_barrier_eV": {"HSE06": 0.61, "DD-r²SCAN": 2.1, "HISS": 1.03, "r²SCAN": 0.22}, "emitted_light_eV": {"HSE06": 1.75, "DD-r²SCAN": 3.36, "HISS": 2.33, "r²SCAN": 1.04}, "its_width_at_0_K_eV": {"HSE06": 0.64, "DD-r²SCAN": 0.66, "HISS": 0.66, "r²SCAN": 0.63}, "absorbed_light_that_frees_the_carrier_eV": {"HSE06": 4.27, "DD-r²SCAN": 6.06, "HISS": 4.99, "r²SCAN": 3.47}, "direct_multiphonon_cross_section_at_300_K_cm²": {"HSE06": 3.7e-21, "DD-r²SCAN": "under 1e-24", "HISS": 5.2e-24, "r²SCAN": 2.8e-18}, "in_HSE06": {"coupling_eV_per_u½Å": 0.0038, "coupling_taken_at": "C_O–C_O(+1)", "Sommerfeld_factor_at_300_K": 1.0, "coefficient_at_300_K_cm³_per_s": 2.1e-14, "cross_section_cm²": {"150 K": 1.4e-21, "450 K": 1.3e-20}, "its_activation_energy_near_300_K_eV": 0.06}}, "agreement_between_methods": {"the_level_lies": {"in the gap's lower half": "HSE06, DD-r²SCAN, HISS and r²SCAN"}, "the_lower_barrier_on_the_curves_is": {"the hole's": "HSE06, DD-r²SCAN, HISS and r²SCAN"}, "the_electron's_capture_is": {"inverted": "HSE06, DD-r²SCAN, HISS and r²SCAN"}, "the_hole's_capture_is": {"inverted": "HSE06, DD-r²SCAN, HISS and r²SCAN"}, "range_of_λ_among_the_hybrids_as_percent_of_its_mean": 7}, "atoms_in_HSE06": {"orbital_that_takes_the_carrier": "By Löwdin's projections at x = 0.5 and one k-point, which can make like atoms differ, it has 31% on C1 (mostly p), 23% on C2 (mostly p) and 21% on Si2 (mostly p), and 0% on the half of the atoms that is furthest from the defect.", "bonds_and_near_distances_that_change_most_Å_from_+1_to_0": ["Si2–C1 1.871 → 1.762", "C1–C2 1.299 → 1.373", "Si2–C2 1.825 → 1.758", "Si1–C2 1.885 → 1.825", "Si3–C1 1.880 → 1.821", "Si2–O2 1.569 → 1.608"], "columns": "atom | place at x = 0, in Å from the defect's middle | move to x = 1, in Å | moments at x = 0 and 1, in μB | Bader charges likewise", "nearest_atoms": ["C1 | -1.14 0.24 -0.24 | -0.02 -0.03 0.17 | 0.29 0.00 | -1.08 -1.46", "C2 | 0.15 0.10 -0.18 | 0.06 0.00 0.14 | 0.20 0.00 | -1.12 -1.44", "Si1 | 1.87 0.28 -0.94 | -0.08 -0.01 0.00 | 0.06 0.00 | 3.28 3.26", "Si2 | -0.54 -0.13 1.49 | 0.01 0.01 0.05 | 0.23 0.00 | 3.11 3.11", "Si3 | -2.92 0.14 -0.83 | 0.10 0.03 0.00 | 0.05 0.00 | 3.28 3.26", "O1 | -0.92 -1.57 1.98 | 0.16 -0.01 0.18 | 0.04 0.00 | -1.66 -1.68", "O2 | -0.41 1.03 2.54 | -0.02 -0.01 0.12 | 0.04 0.00 | -1.66 -1.69"]}, "curves_in_HSE06": {"columns": "x | Q in u½Å | the cell's energy in eV above its own minimum, of C_O–C_O(+1) | of C_O–C_O(0). Brackets mark a point that the curve leaves out, as one charge's electrons are changing their state there or before it, and a dash one that wasn't obtained.", "points": ["-1.69 | -4.04 | 2.592 | 6.231", "-1.23 | -2.95 | 1.396 | 4.382", "-0.80 | -1.93 | 0.598 | 2.910", "-0.39 | -0.93 | 0.140 | 1.749", "0.00 | 0.00 | 0.000 | 0.919", "0.25 | 0.60 | 0.058 | 0.521", "0.50 | 1.20 | 0.233 | 0.233", "0.75 | 1.80 | 0.525 | 0.058", "1.00 | 2.40 | 0.932 | 0.000", "1.39 | 3.32 | 1.783 | 0.143", "1.79 | 4.29 | 2.952 | 0.604", "2.20 | 5.26 | (4.361) | 1.405", "2.62 | 6.28 | (5.802) | 2.605"]}, "host_crystal": {"primitive_cell_Å": ["4.9192 0.0000 0.0000", "-2.4596 4.2602 0.0000", "0.0000 0.0000 5.4160"], "supercell_matrix": [[-2, 1, 0], [-2, -3, 0], [2, 1, 2]], "nearest_image_Å": 13, "means_over_directions_in_r²SCAN": {"optical_permittivity": 2.4, "static_permittivity": 4.5, "mean_longitudinal_optical_phonon_meV": 124}, "masses_of_one_band_and_valley_in_HSE06": {"electron": {"density_of_states": 0.49, "harmonic_mean": 0.49}, "hole": {"density_of_states": 4.2, "harmonic_mean": 3.0}}}, "notes_on_the_results": {"notes_with_values_in_HSE06_unless_they_name_another_method": ["In C_O–C_O(+1), C has left its site.", "C_O–C_O(+1) is never the lowest charge (a negative U), by at least 0.07 eV: +2 and 0 are equal at 2.08 eV from the valence band's edge.", "This C_O–C_O(0) lies 1.00 eV above the lowest that was found at that charge, and so is metastable. The level between the two charges' lowest states is at 2.01 eV from the valence band's edge.", "A level that involves a strongly relaxed state can depend on the cell. "]}, "run_times": ["HSE06 relaxation and search for lower electronic states in our DFT code, 4 runs (144 atoms): 16 to 25 s each on one H100.", "HSE06 in our DFT code: both charges' relaxations, the points of both curves, and the searches for lower electronic states (144 atoms): 171 s on one H100.", "HSE06 relaxation of the perfect supercell, and band edges in the primitive cell, in our DFT code (144 atoms): 15 s on one H200.", "HSE06 electron–phonon couplings with the band edges in our DFT code (144 atoms): 110 s on one H100.", "DD-r²SCAN in our DFT code: both charges' relaxations, the points of both curves, and the searches for lower electronic states (144 atoms): 173 s on one H100.", "DD-r²SCAN relaxation of the perfect supercell, and band edges in the primitive cell, in our DFT code (144 atoms): 14 s on one H200.", "HISS in our DFT code: both charges' relaxations, the points of both curves, and the searches for lower electronic states (144 atoms): 177 s on one H100.", "HISS relaxation of the perfect supercell, and band edges in the primitive cell, in our DFT code (144 atoms): 24 s on one H200.", "r²SCAN in our DFT code: both charges' relaxations, the points of both curves, and the searches for lower electronic states (144 atoms): 537 s on 32 vCPUs (AMD EPYC 9755).", "r²SCAN relaxation of the perfect supercell, and band edges in the primitive cell, in our DFT code (144 atoms): 10 s on 32 vCPUs (AMD EPYC)."]}